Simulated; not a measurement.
{"formula": "Ba2SiTe2Se2", "space_group": "P2_1/m", "property": "electric field gradients and quadrupole couplings", "method": {"name": "r²SCAN+rVV10", "program": "dft", "known_error": "In our tests on 74 crystals, 83 quadrupole couplings of various elements lay typically 10% from the measured ones, and within 25% four times in five, though small ones can be far off."}, "notes": ["The gradients are for atoms at rest. Vzz is the tensor's principal value of largest size. A coupling is the size of eQVzz/h, for the isotope's tabulated quadrupole moment Q (Stone, IAEA, INDC(NDS)-0833, 2021). A site's number counts its element's sites in the structure's order.", "Spin–orbit coupling is left out, which can move the gradients at and beside Te. In our tests it moved some heavy elements' by next to nothing, and Bi's in Bi₂Se₃ by over half.", "The remaining notes are on the crystal's structure and ground state.", "The gap in r²SCAN+rVV10 is typically 20 to 30% too narrow, by our tests.", "With spin–orbit coupling a gap in r²SCAN+rVV10 is usually too narrow, so it needn't be nearer the real one than the gap without."], "structure": {"cell": {"a": 7.318, "b": 7.169, "c": 9.363, "beta": 108.69}, "sites": [["Ba", "2e", 0.2111, 0.25, 0.0485], ["Ba", "2e", 0.2442, 0.25, 0.5628], ["Si", "2e", 0.7959, 0.25, 0.2057], ["Te", "2e", 0.6019, 0.25, 0.3835], ["Te", "2e", 0.6282, 0.25, 0.9261], ["Se", "4f", 0.0037, 0.4998, 0.7393]], "relaxed_in": "r²SCAN+rVV10", "starting_structure": "a calculated one from the Open Quantum Materials Database"}, "values": {"sites": {"Ba1": {"Vzz_1e21_V_per_m2": -5.05, "asymmetry": 0.39, "Vzz_axis": "at 36° to its shortest bond (to Se)", "isotope": "137Ba", "quadrupole_coupling_size_MHz": 28.8, "highest_NQR_line_MHz": 14.8}, "Ba2": {"Vzz_1e21_V_per_m2": 5.37, "asymmetry": 0.0, "Vzz_axis": "at 65° to its shortest bond (to Se)", "isotope": "137Ba", "quadrupole_coupling_size_MHz": 30.6, "highest_NQR_line_MHz": 15.3}, "Si": {"Vzz_1e21_V_per_m2": 0.78, "asymmetry": 0.79}, "Te1": {"Vzz_1e21_V_per_m2": 44.1, "asymmetry": 0.07}, "Te2": {"Vzz_1e21_V_per_m2": 45.0, "asymmetry": 0.16}, "Se": {"Vzz_1e21_V_per_m2": 24.8, "asymmetry": 0.04}}}, "ground_state": {"method": "r²SCAN+rVV10", "program": "dft", "energy_above_hull_meV_per_atom": 0, "magnetic_order": "none"}, "run_times": {"this_property": ["r²SCAN+rVV10 single point with electric field gradients (14 atoms, 90 k-points): 15 s on 16 vCPUs (AMD EPYC)."]}}